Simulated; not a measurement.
{"material": "amorphous SiO₂/largely crystalline HfO₂ with an oxide layer of 75% Sc and 25% Zr", "family": "dipole layers between amorphous silica and largely crystalline hafnia", "design": {"dopant": "Sc", "codopant": "Zr", "share": 25}, "added_cations_1e14_per_cm2": {"Sc": 5.44, "Zr": 1.81}, "method": "Learned potentials made this structure. NEP89 quenched the two films, and PET-MAD relaxed them, and then, with every mass set to 25 u, melted the middle of the stack at 5000 K, held it at 3200 K for 4.5 ps, cooled it to 1400 K in 9 ps and then to 100 K, and relaxed it. r²SCAN at 500 eV (PAW, Γ point, dipole correction) then relaxed it for up to 12 steps, towards 0.12 eV/Å. Atoms tagged 0 stayed where the potentials put them, and those tagged 2 moved as one body. The undoped stacks' and crystalline oxides' values were calculated beforehand in the DFT code, with the same PAW files. A threshold shift is the vacuum step of a blank, which is the same stack with a layer of HfO₂, less this stack's.", "check_against_measurements": "This method missed its check: for six elements, differences between mean shifts were 0.32 V off, where 0.25 was allowed and predicting no change gives 0.44. That supports a large change's direction, and not its size. The other quantities are unchecked. Measured with Sc alone, in other stacks: −0.05 V for a whole film of its oxide, with fixed charge taken out (Adachi et al., ECS Transactions 11(4), 157, 2007). No measured shift was compared for Zr.", "limits": "There is no silicon channel, gate metal or fixed charge, and the layer was put at the interface by hand. The potentials have no explicit long-range electrostatics. PET-MAD's energies favour large dipoles more than r²SCAN's do, so it probably exaggerates differences between layers. The slab's free faces can set its gap. The melt's height is fixed by an assumed volume for each oxide, which the added thickness mostly repeats.", "note": "This is one small glass. Its step scatters from glass to glass by 0.6 to 1.2 V, depending on the layer, so only the mean of many is a prediction. A state's shares are as the DFT code divides it among the atoms, and another division would give other shares.", "zero_of_the_shifts": "The blank only adds HfO₂ to HfO₂, which should shift nothing, yet its vacuum step lies 0.26 ± 0.05 V from that of the stack with no layer, for an unknown cause. So the zero of these shifts is unsure by about that much, and those from the blank were mostly more negative than the measured ones. This layer's mean shift is negative from the blank and positive from the stack with no layer, so the calculation doesn't show which way it moves a threshold.", "threshold_shift_of_all_cells_V": {"mean": -0.124, "standard_error": 0.065, "cells": 127, "mean_from_the_stack_with_no_layer": 0.14}, "r2SCAN": {"vacuum_step_hafnia_less_silica_eV": -1.954, "slab_gap_eV": 3.957, "highest_filled_state_shares": {"O": 0.95, "Si": 0.02, "Hf": 0.01, "Sc": 0.02, "Zr": 0.0}, "lowest_empty_state_shares": {"O": 0.39, "Si": 0.0, "Hf": 0.61, "Sc": 0.0, "Zr": 0.0}, "threshold_shift_V": 0.536, "largest_force_left_eV_per_angstrom": 0.082, "dopants": {"Sc": {"effective_coordination_number": 5.42, "oxygen_bond_angstrom": 2.118, "share_of_its_oxygens_on_Si": 0.54, "share_of_its_oxygens_on_Hf": 0.54}, "Zr": {"effective_coordination_number": 6.08, "oxygen_bond_angstrom": 2.141, "share_of_its_oxygens_on_Si": 0.55, "share_of_its_oxygens_on_Hf": 0.36}}, "Si_O_Si_bridges": 40, "oxygens_on_one_Si": 16, "O_O_bonds": 0}, "structure_from_the_learned_potentials": {"cell_angstrom": [10.5, 10.5, 29.0], "elements": "O O O O O O Si O O O O O Si Si O O Si O O Si O O Si Si O O O Si O Si Si O O O O O Si O O O Si O O Si Si Si O Si Si Si Si Si O O Si Si O O O O O Si O O Si O O O O O O O Hf O Hf Hf O Hf Hf Hf O Hf O O O O O O O Hf Hf O Hf Hf O O O O Hf O O O Hf O O O O Hf O O O O O Hf O O O Hf Hf Hf O Hf O O O Hf Hf O O O O O O O O O O Hf Hf O O O Hf O Sc O O O Sc O O O O O Sc Zr O Sc Zr O Sc O Sc O O", "tags": "110111010000111101000011111101010110011010100010111110011111100110000001211121212222122121212111212211212112111221112111122221221122122221211122111111111111111111111", "positions_angstrom": [[9.494, 3.423, 11.56], [4.565, 1.697, 13.569], [5.738, 10.232, 6.471], [2.437, 9.639, 9.94], [4.122, 7.383, 14.074], [4.176, 0.871, 10.987], [6.43, 6.566, 7.699], [1.816, 8.252, 12.145], [1.25, 0.537, 7.584], [0.655, 1.933, 5.464], [3.642, 8.702, 6.909], [6.142, 5.999, 9.221], [7.944, 5.015, 14.316], [4.793, 6.358, 10.167], [10.064, 1.313, 9.228], [6.49, 5.546, 13.854], [0.728, 7.141, 8.1], [2.22, 1.788, 9.628], [9.621, 7.134, 5.554], [8.644, 1.46, 8.438], [10.139, 5.967, 7.858], [3.02, 0.403, 5.791], [2.83, 4.522, 11.871], [0.139, 0.818, 14.927], [8.692, 8.376, 15.168], [6.8, 3.177, 11.885], [9.112, 5.38, 13.209], [0.62, 3.621, 15.635], [0.461, 9.756, 5.358], [5.15, 7.906, 12.923], [0.999, 1.764, 8.621], [4.519, 9.402, 12.885], [2.16, 6.698, 7.448], [0.885, 7.566, 9.693], [3.712, 5.176, 10.605], [4.944, 6.432, 6.985], [1.363, 0.512, 5.968], [7.878, 2.498, 9.477], [7.349, 0.155, 14.355], [7.773, 0.113, 8.212], [3.247, 0.505, 9.725], [8.379, 9.39, 6.042], [0.213, 3.725, 14.084], [7.14, 9.61, 7.099], [4.124, 10.233, 6.849], [3.674, 7.267, 7.62], [2.909, 2.906, 11.94], [10.28, 2.947, 6.448], [1.287, 8.8, 10.715], [7.964, 9.188, 13.986], [9.599, 0.087, 12.096], [8.094, 2.596, 11.118], [1.21, 4.893, 11.986], [0.056, 8.493, 7.505], [9.87, 8.713, 6.052], [3.468, 1.418, 12.358], [8.458, 1.038, 11.493], [0.125, 9.914, 11.05], [2.335, 0.442, 12.937], [1.681, 7.397, 15.125], [9.263, 8.713, 17.745], [9.252, 5.818, 6.501], [8.962, 2.128, 6.987], [5.299, 7.12, 11.53], [10.276, 4.361, 12.63], [9.746, 4.379, 5.858], [3.961, 7.389, 9.215], [6.796, 8.162, 7.762], [7.65, 5.815, 6.907], [4.055, 0.388, 8.342], [0.745, 3.134, 7.764], [10.19, 0.953, 13.376], [5.339, 6.491, 22.111], [1.249, 2.011, 15.517], [3.62, 1.929, 15.645], [8.748, 5.268, 17.75], [5.338, 2.607, 23.585], [7.38, 7.994, 19.555], [3.588, 3.903, 23.215], [2.035, 0.085, 18.472], [1.839, 2.607, 23.587], [7.09, 9.154, 23.212], [0.089, 0.124, 21.826], [7.088, 2.653, 21.63], [5.329, 1.556, 19.722], [5.341, 7.859, 23.582], [5.338, 10.299, 23.637], [1.241, 8.883, 17.657], [3.587, 2.652, 21.63], [1.923, 5.445, 18.077], [3.589, 9.153, 23.212], [9.041, 9.315, 20.056], [7.086, 3.903, 23.215], [0.044, 2.626, 19.555], [5.894, 9.131, 16.327], [1.552, 3.935, 19.302], [3.589, 0.125, 21.823], [3.903, 9.657, 18.609], [8.837, 6.489, 22.113], [0.092, 7.904, 21.626], [1.734, 9.284, 20.009], [8.732, 1.501, 20.013], [0.089, 9.151, 23.214], [1.996, 1.522, 20.006], [3.59, 5.376, 21.825], [9.986, 3.783, 16.778], [3.345, 1.609, 17.708], [1.838, 6.489, 22.11], [0.147, 1.002, 18.323], [3.692, 4.281, 18.01], [7.387, 1.525, 17.787], [8.839, 7.858, 23.583], [8.838, 10.3, 23.642], [7.047, 2.861, 19.413], [5.175, 6.065, 16.282], [3.451, 6.755, 18.033], [0.09, 2.651, 21.633], [8.758, 0.079, 18.424], [0.059, 8.059, 19.402], [3.692, 2.847, 19.453], [6.852, 9.731, 18.836], [5.34, 1.24, 22.112], [3.59, 7.902, 21.628], [1.838, 5.049, 23.638], [5.338, 5.049, 23.639], [5.318, 5.541, 18.245], [1.838, 1.239, 22.114], [8.84, 2.608, 23.587], [7.157, 6.782, 17.903], [5.383, 4.093, 19.828], [8.835, 5.049, 23.641], [7.087, 5.375, 21.825], [1.722, 6.682, 19.897], [7.092, 7.904, 21.627], [1.838, 7.857, 23.581], [7.091, 0.127, 21.824], [1.84, 10.298, 23.64], [3.386, 8.02, 19.574], [0.088, 3.903, 23.216], [0.091, 6.432, 17.68], [5.362, 7.033, 19.859], [8.999, 3.921, 19.298], [8.841, 1.24, 22.116], [0.086, 5.375, 21.827], [6.657, 7.308, 15.879], [5.53, 1.327, 16.023], [3.433, 10.372, 15.332], [9.383, 0.92, 15.948], [3.566, 5.638, 15.055], [1.825, 4.635, 16.079], [6.939, 4.225, 17.846], [0.786, 9.832, 15.05], [7.6, 3.414, 14.578], [8.86, 9.252, 12.68], [5.345, 10.185, 14.669], [2.523, 9.023, 13.86], [4.323, 3.702, 15.204], [5.464, 0.142, 17.769], [0.121, 8.141, 16.101], [8.949, 6.666, 19.867], [5.589, 3.726, 13.409], [6.588, 8.249, 13.741], [7.574, 1.771, 15.684], [8.309, 5.742, 15.754], [3.728, 4.979, 13.137]]}, "structure_after_r2SCAN": {"cell_angstrom": [10.5, 10.5, 29.0], "elements": "O O O O O O Si O O O O O Si Si O O Si O O Si O O Si Si O O O Si O Si Si O O O O O Si O O O Si O O Si Si Si O Si Si Si Si Si O O Si Si O O O O O Si O O Si O O O O O O O Hf O Hf Hf O Hf Hf Hf O Hf O O O O O O O Hf Hf O Hf Hf O O O O Hf O O O Hf O O O O Hf O O O O O Hf O O O Hf Hf Hf O Hf O O O Hf Hf O O O O O O O O O O Hf Hf O O O Hf O Sc O O O Sc O O O O O Sc Zr O Sc Zr O Sc O Sc O O", "tags": "110111010000111101000011111101010110011010100010111110011111100110000001211121212222122121212111212211212112111221112111122221221122122221211122111111111111111111111", "positions_angstrom": [[9.688, 3.242, 11.457], [4.837, 1.456, 13.493], [5.738, 10.232, 6.471], [2.524, 9.557, 9.893], [4.368, 7.272, 14.068], [4.267, 0.768, 10.924], [6.43, 6.566, 7.699], [1.908, 8.156, 12.09], [1.25, 0.537, 7.584], [0.655, 1.933, 5.464], [3.642, 8.702, 6.909], [6.142, 5.999, 9.221], [8.308, 4.773, 14.246], [4.788, 6.291, 10.103], [10.067, 1.304, 9.216], [6.864, 5.4, 13.875], [0.728, 7.141, 8.1], [2.206, 1.737, 9.662], [9.621, 7.134, 5.554], [8.644, 1.46, 8.438], [10.139, 5.967, 7.858], [3.02, 0.403, 5.791], [3.038, 4.387, 11.82], [0.334, 0.417, 14.845], [8.932, 8.066, 14.869], [6.986, 3.124, 11.876], [9.428, 5.186, 13.119], [0.87, 3.219, 15.468], [0.461, 9.756, 5.358], [5.299, 7.754, 12.826], [0.999, 1.764, 8.621], [4.657, 9.236, 12.748], [2.16, 6.698, 7.448], [0.908, 7.514, 9.687], [3.787, 5.047, 10.496], [4.944, 6.432, 6.985], [1.363, 0.512, 5.968], [7.896, 2.483, 9.476], [7.591, -0.093, 14.193], [7.773, 0.113, 8.212], [3.257, 0.465, 9.714], [8.379, 9.39, 6.042], [0.456, 3.398, 13.929], [7.14, 9.61, 7.099], [4.124, 10.233, 6.849], [3.674, 7.267, 7.62], [3.177, 2.789, 11.998], [10.28, 2.947, 6.448], [1.377, 8.735, 10.672], [8.163, 8.938, 13.768], [9.684, -0.052, 11.989], [8.235, 2.502, 11.084], [1.42, 4.704, 11.892], [0.056, 8.493, 7.505], [9.87, 8.713, 6.052], [3.665, 1.262, 12.345], [8.538, 0.936, 11.461], [0.269, 9.899, 10.951], [2.527, 0.323, 12.967], [1.934, 6.977, 14.938], [9.462, 8.145, 17.492], [9.252, 5.818, 6.501], [8.962, 2.128, 6.987], [5.356, 6.938, 11.476], [10.521, 4.128, 12.522], [9.746, 4.379, 5.858], [3.961, 7.389, 9.215], [6.796, 8.162, 7.762], [7.65, 5.815, 6.907], [4.055, 0.388, 8.342], [0.745, 3.134, 7.764], [10.288, 0.665, 13.347], [5.716, 5.929, 21.83], [1.432, 1.613, 15.386], [3.908, 1.696, 15.503], [9.09, 4.878, 17.653], [5.715, 2.045, 23.303], [7.766, 7.562, 19.268], [3.966, 3.341, 22.933], [2.386, -0.427, 18.184], [2.216, 2.046, 23.306], [7.467, 8.592, 22.931], [0.466, -0.438, 21.545], [7.466, 2.091, 21.349], [5.677, 1.04, 19.491], [5.718, 7.297, 23.301], [5.716, 9.738, 23.355], [1.435, 8.449, 17.386], [3.964, 2.09, 21.348], [2.247, 4.931, 17.9], [3.966, 8.592, 22.931], [9.447, 8.82, 19.759], [7.464, 3.341, 22.933], [0.392, 2.11, 19.29], [6.225, 8.827, 16.103], [1.929, 3.393, 19.111], [3.966, -0.437, 21.541], [4.247, 9.148, 18.32], [9.214, 5.928, 21.831], [0.469, 7.342, 21.344], [2.114, 8.746, 19.707], [9.101, 0.965, 19.727], [0.466, 8.589, 22.932], [2.35, 0.966, 19.749], [3.967, 4.814, 21.544], [10.266, 3.355, 16.64], [3.671, 1.171, 17.519], [2.216, 5.927, 21.829], [0.511, 0.512, 18.059], [4.034, 3.812, 17.793], [7.689, 1.082, 17.571], [9.216, 7.296, 23.302], [9.216, 9.738, 23.36], [7.413, 2.381, 19.18], [5.486, 5.736, 16.091], [3.701, 6.293, 17.703], [0.467, 2.089, 21.351], [9.101, -0.381, 18.08], [0.431, 7.567, 19.125], [4.032, 2.355, 19.224], [7.206, 9.3, 18.611], [5.717, 0.678, 21.83], [3.967, 7.341, 21.346], [2.216, 4.487, 23.356], [5.716, 4.487, 23.358], [5.686, 5.057, 17.981], [2.216, 0.678, 21.833], [9.217, 2.047, 23.306], [7.45, 6.332, 17.681], [5.749, 3.58, 19.574], [9.212, 4.487, 23.359], [7.464, 4.814, 21.543], [2.109, 6.148, 19.666], [7.47, 7.342, 21.345], [2.216, 7.296, 23.3], [7.468, -0.434, 21.543], [2.217, 9.737, 23.358], [3.763, 7.503, 19.285], [0.465, 3.341, 22.935], [0.464, 5.976, 17.48], [5.689, 6.508, 19.586], [9.336, 3.422, 19.124], [9.218, 0.679, 21.834], [0.464, 4.814, 21.545], [6.961, 6.959, 15.647], [5.806, 1.066, 15.875], [3.687, 10.095, 15.256], [9.585, 0.441, 15.895], [3.748, 5.504, 14.982], [2.112, 4.179, 15.904], [7.313, 3.778, 17.603], [0.976, 9.432, 14.907], [7.933, 3.191, 14.496], [8.962, 9.047, 12.405], [5.588, 9.946, 14.512], [2.729, 8.815, 13.79], [4.576, 3.489, 15.05], [5.786, -0.26, 17.574], [0.292, 7.615, 15.86], [9.294, 6.133, 19.566], [5.794, 3.634, 13.367], [6.765, 8.064, 13.538], [7.837, 1.489, 15.528], [8.795, 5.5, 15.644], [3.953, 4.921, 13.046]]}, "run_times": ["melt and quench of 2 cells with the learned potential PET-MAD, 64 runs (165 atoms): 1,986 to 4,777 s each on 4 vCPUs (AMD EPYC, Intel Xeon).", "r²SCAN relaxation, 128 runs (165 atoms): 116 to 967 s each on 16 vCPUs (AMD EPYC, Intel Xeon).", "HSE06 single point, 4 runs (165 atoms): 430 to 681 s each on 16 vCPUs (AMD EPYC)."]}